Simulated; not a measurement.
{"series": "Loss of X from Zn(OMe)X as a radical, in the gas", "what_changes": "the ligand X", "about": "These values are gathered from the members' own records, and the series may have further members that aren't given here. A pair of members is compared in the methods that have both. The methods disagree on it if two put it in opposite orders, each by more than any stated margin, and it's otherwise too close to tell if one is within that margin. Signs are counted likewise. A percentage is null where the mean size is within the margin. Agreement between methods doesn't show that they're right.", "quantities": [{"quantity": "the reaction's enthalpy at 298 K, in kJ/mol", "methods_and_checks": ["Single points, in Gaussian bases, on PBE0-D3(BJ) structures, with shared vibrational and spin–orbit terms. CCSD(T) is in a triple-zeta basis, with MP2's correction to quadruple zeta. A member may never have been made. The check that follows covers only the members that are marked as within it. On 36 measured main-group bond enthalpies (nearly all to H, halogens or alkyls, and none of them to Ga or In), ωB97M-V is off by a mean of 10 kJ/mol (3.1%), and passes the marks that were set beforehand."], "members": [{"member": "ZnH(OMe) (X = H)", "note": "It's within the check.", "ωB97M-V": 342.2, "PBE0-D3(BJ)": 323.3, "r²SCAN-D4": 330.4, "ωB97M(2)": 340.1, "CCSD(T)": 346.5}, {"member": "ZnMe(OMe) (X = Me)", "note": "Bonds like this one missed the check: ωB97M-V puts the first bonds of ZnEt2, CdMe2 and HgMe2 15 to 26% over their measured values, and CCSD(T) is high too.", "ωB97M-V": 318.1, "PBE0-D3(BJ)": 304.3, "r²SCAN-D4": 293.2, "ωB97M(2)": 320.3, "CCSD(T)": 325.5}, {"member": "ZnCl(OMe) (X = Cl)", "note": "It's within the check.", "ωB97M-V": 437.4, "PBE0-D3(BJ)": 428.0, "r²SCAN-D4": 430.0, "ωB97M(2)": 434.4, "CCSD(T)": 437.8}, {"member": "Zn(OMe)2 (X = OMe, methoxo)", "ωB97M-V": 337.0, "PBE0-D3(BJ)": 319.2, "r²SCAN-D4": 318.6, "ωB97M(2)": 346.4, "CCSD(T)": 358.7}], "agreement": {"margin": 4.0, "all methods": {"on_each_member's_sign": {"agree": 4, "disagree": 0}, "on_each_pair's_order": {"agree": 5, "disagree": 1}}, "PBE0-D3(BJ) against ωB97M-V": {"on_each_member's_sign": {"agree": 4, "disagree": 0}, "on_each_pair's_order": {"agree": 6, "disagree": 0}, "mean_difference": -15.0, "mean_absolute_difference_as_percent_of_the_mean_size": 4.2, "mean_absolute_difference_in_changes_between_members_as_percent_of_their_mean_size": 9.0}, "r²SCAN-D4 against ωB97M-V": {"on_each_member's_sign": {"agree": 4, "disagree": 0}, "on_each_pair's_order": {"agree": 6, "disagree": 0}, "mean_difference": -15.6, "mean_absolute_difference_as_percent_of_the_mean_size": 4.4, "mean_absolute_difference_in_changes_between_members_as_percent_of_their_mean_size": 16.3}, "ωB97M(2) against ωB97M-V": {"on_each_member's_sign": {"agree": 4, "disagree": 0}, "on_each_pair's_order": {"agree": 5, "disagree": 1}, "mean_difference": 1.62, "mean_absolute_difference_as_percent_of_the_mean_size": 1.2, "mean_absolute_difference_in_changes_between_members_as_percent_of_their_mean_size": 11.4}, "CCSD(T) against ωB97M-V": {"on_each_member's_sign": {"agree": 4, "disagree": 0}, "on_each_pair's_order": {"agree": 5, "disagree": 1}, "mean_difference": 8.45, "mean_absolute_difference_as_percent_of_the_mean_size": 2.4, "mean_absolute_difference_in_changes_between_members_as_percent_of_their_mean_size": 18.5}}}, {"quantity": "the length of the bond that breaks, in Å", "methods_and_checks": ["Relaxed in PBE0-D3(BJ), in the DFT code. On 33 measured gas-phase bond lengths, PBE0-D3(BJ) is off by a mean of 0.009 Å (0.5%), and passes the marks that were set beforehand."], "members": [{"member": "ZnH(OMe) (X = H)", "PBE0-D3(BJ)": 1.495}, {"member": "ZnMe(OMe) (X = Me)", "PBE0-D3(BJ)": 1.904}, {"member": "ZnCl(OMe) (X = Cl)", "PBE0-D3(BJ)": 2.065}, {"member": "Zn(OMe)2 (X = OMe, methoxo)", "PBE0-D3(BJ)": 1.752}]}]}